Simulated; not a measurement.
{"formula": "ZrNiSn", "space_group": "F-43m", "property": "the band gap in LAK, TASK, mTASK or HLE17, semilocal stand-ins for a hybrid", "method": {"name": "a meta-GGA made for gaps, starting from the crystal as relaxed in r²SCAN", "program": "VASP 6.6.1", "settings": {"functional": "HLE17"}, "run_in": "HLE17", "in_general": "Each meta-GGA is self-consistent on the ground state's structure and magnetic order, without spin–orbit coupling. In our tests against measured gaps, mean errors for s–p semiconductors and wide-gap insulators were: TASK +0.1 and −0.5 eV, mTASK +0.4 and +0.5, LAK −0.2 and −2.4, HLE17 −0.3 and −1.7, and r²SCAN −0.6 and −2.5. All were low for oxides with empty d shells, and TASK averaged −0.7 in oxides and fluorides. VASP gives the levels, and our own scripts find the band edges. Any check in GPAW calls Libxc through a wrapper of our own for LAK and HLE17, and makes some of its PAW files afresh.", "caveats": ["HLE17's authors scaled its exchange and correlation empirically, partly to match semiconductors' measured band gaps, and this crystal may have been among those used."]}, "values": {"band_gap_in_HLE17_in_eV": 0.37, "excess_of_the_least_direct_gap_over_the_band_gap_in_HLE17_in_eV": 0.28}, "structure": {"cell": {"a": 6.114}, "sites": [["Zr", "4a", 0, 0, 0], ["Ni", "4c", 0.25, 0.25, 0.25], ["Sn", "4b", 0.5, 0.5, 0.5]], "relaxed_in": "r²SCAN", "starting_structure": "a calculated one from the Materials Project"}, "notes_on_the_results": {"notes": ["Band gap in HLE17, by VASP, on the structure that r²SCAN gave: 0.37 eV, indirect, from Γ to X. The least direct gap is 0.65 eV, at X.", "Band gap in r²SCAN itself, by our DFT code in the ground state: 0.61 eV, indirect, from Γ to X."]}, "run_times": {"this_calculation": ["VASP, HLE17 ground state and band-edge search (3 atoms, 7×7×7 k-mesh): 64 s on 16 vCPUs (Intel Xeon)."]}}